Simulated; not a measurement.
{"formula": "YSc12In3", "space_group": "P4/mmm", "property": "Bader charges", "method": {"name": "r²SCAN, with Bader's analysis of the density", "program": "our DFT code", "known_error": "In our tests on over 100 crystals, our DFT code's and VASP's mean charges of an element differed by 0.01 e in the median, and by about 0.3 e at most, in perchlorates, where our DFT code's match a calculation with all the electrons."}, "notes": ["Sites are numbered by element in the order of the structure's list, and are given only where an element's atoms differ by 0.05 e or more.", "A Bader charge is not an oxidation state: in a salt it's usually smaller, and in an alloy it also counts how the atoms share the space.", "Our own script averages the atoms' charges, and gives any maximum of the density on a bond between two like atoms of a non-metal or metalloid to those atoms.", "Electrons between the atoms, as in an electride, count as an atom's unless the density has a maximum there.", "The remaining notes are on the crystal's structure and ground state.", "r²SCAN can give a metal moments that are too large, or that the real one lacks, and can choose the wrong order."], "caution": "Some of these results are doubtful; see the notes after them.", "structure": {"cell": {"a": 4.6, "c": 18.265}, "sites": [["Y", "1a", 0, 0, 0], ["Sc", "1c", 0.5, 0.5, 0], ["Sc", "1d", 0.5, 0.5, 0.5], ["Sc", "2h", 0.5, 0.5, 0.2585], ["Sc", "4i", 0, 0.5, 0.1332], ["Sc", "4i", 0, 0.5, 0.378], ["In", "1b", 0, 0, 0.5], ["In", "2g", 0, 0, 0.2556]], "relaxed_in": "r²SCAN", "starting_structure": "a calculated one from the Alexandria database"}, "values": {"mean_charges_e": {"Y": null, "Sc": 0.62, "In": -2.41}, "charges_of_unlike_sites_e": {"Sc1": 0.27, "Sc2": 0.87, "Sc3": 0.3, "Sc4": 0.51, "Sc5": 0.92}, "mean_basin_volumes_Å3": {"Y": 25.1, "Sc": 19.4, "In": 41.1}, "electrons_outside_the_atoms_per_formula_unit": null}, "ground_state": {"method": "r²SCAN", "program": "our DFT code", "energy_above_hull_meV_per_atom": 54, "magnetic_order": "antiferromagnetic", "kind_of_order_is_decided_in_this_method": false}, "notes_on_the_results": {"notes": ["The density has maxima away from the nuclei, whose 0.64 electrons per formula unit belong to no atom.", "Some are so faint that a small change of the density could remove them. Y has +0.42 e with them and about +0.26 without, so its charge is not settled.", "The remaining notes are on the crystal's structure and ground state.", "The magnetic order is undecided, since the lowest states are too close to rank with confidence."]}, "run_times": {"this_property": ["Our DFT code, r²SCAN single point with Bader charges (32 atoms, 288 k-points, spin-polarised): 4.0 min on 16 vCPUs (AMD EPYC)."]}}